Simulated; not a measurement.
{"series": "The ions of M(CO)3, in the gas", "what_changes": "the central atom, M", "about": "These values are gathered from the members' own records, and the series may have further members that aren't given here. A pair of members is compared in the methods that have both. The methods disagree on it if two put it in opposite orders, each by more than any stated margin, and it's otherwise too close to tell if one is within that margin. Signs are counted likewise. A percentage is null where the mean size is within the margin. Agreement between methods doesn't show that they're right.", "quantities": [{"quantity": "the vertical ionisation energy, in eV", "methods_and_checks": ["Single points in PySCF, in a triple-zeta basis with diffuse functions (quadruple zeta for CCSD(T)), on ωB97X-D3(BJ) structures, with a shared spin–orbit shift and, unless the value is vertical, zero-point energy. A member may never have been made. The check that follows covers only the members that are marked as within it. On 24 measured vertical ionisation energies of transition metals' compounds (d⁰ and d¹⁰ halides and oxides, metallocenes and two carbonyls), ωB97M-V is off by a mean of 0.22 eV (2.3%), which passes the limit of 5% that was set beforehand, as do its trends."], "members": [{"member": "Cr(CO)3", "note": "It's within the check. The methods disagree on the spin of Cr(CO)3: the singlet is lower in r²SCAN-D4 and B2GP-PLYP-D3(BJ), by up to 1.17 eV. The relaxed Cr(CO)3 is taken as the quintet in every method.", "ωB97M-V": 6.44, "PBE0-D3(BJ)": 6.78, "r²SCAN-D4": 7.07, "B2GP-PLYP-D3(BJ)": 6.4, "CCSD(T)": 6.49}, {"member": "Mo(CO)3", "note": "It's within the check.", "ωB97M-V": 8.07, "PBE0-D3(BJ)": 8.3, "r²SCAN-D4": 8.34, "B2GP-PLYP-D3(BJ)": 8.45, "CCSD(T)": 8.31}, {"member": "W(CO)3", "ωB97M-V": 7.93, "PBE0-D3(BJ)": 8.17, "r²SCAN-D4": 8.2, "B2GP-PLYP-D3(BJ)": 8.28, "CCSD(T)": 8.19}, {"member": "Mn(CO)3", "note": "In the reference determinant of CCSD(T), Mn(CO)3 is a mixture of spins (⟨S²⟩ is 4.18, against 3.75 for a pure quartet), which makes CCSD(T) and B2GP-PLYP-D3(BJ) less sure.", "ωB97M-V": 6.79, "PBE0-D3(BJ)": 7.09, "r²SCAN-D4": 7.53, "B2GP-PLYP-D3(BJ)": 6.84, "CCSD(T)": 6.89}, {"member": "Fe(CO)3", "note": "CCSD(T) is unsure, since its triples move it by 0.67 eV for this value. In the reference determinant of CCSD(T), Fe(CO)3 is a mixture of spins (⟨S²⟩ is 2.20, against 2.00 for a pure triplet), which makes CCSD(T) and B2GP-PLYP-D3(BJ) less sure.", "ωB97M-V": 7.28, "PBE0-D3(BJ)": 7.5, "r²SCAN-D4": 8.07, "B2GP-PLYP-D3(BJ)": 7.74, "CCSD(T)": 7.5}, {"member": "Ru(CO)3", "ωB97M-V": 7.92, "PBE0-D3(BJ)": 8.1, "r²SCAN-D4": 8.23, "B2GP-PLYP-D3(BJ)": 8.4, "CCSD(T)": 8.19}, {"member": "Co(CO)3", "note": "It's within the check. In the reference determinant of CCSD(T), Co(CO)3 is a mixture of spins (⟨S²⟩ is 1.08, against 0.75 for a pure doublet), which makes CCSD(T) and B2GP-PLYP-D3(BJ) less sure.", "ωB97M-V": 7.68, "PBE0-D3(BJ)": 7.93, "r²SCAN-D4": 8.31, "B2GP-PLYP-D3(BJ)": 7.62, "CCSD(T)": 7.94}, {"member": "Rh(CO)3", "ωB97M-V": 7.67, "PBE0-D3(BJ)": 7.9, "r²SCAN-D4": 8.07, "B2GP-PLYP-D3(BJ)": 7.99, "CCSD(T)": 7.74}, {"member": "Ir(CO)3", "ωB97M-V": 7.88, "PBE0-D3(BJ)": 8.08, "r²SCAN-D4": 8.19, "B2GP-PLYP-D3(BJ)": 8.05, "CCSD(T)": 7.89}, {"member": "Ni(CO)3", "note": "ωB97M-V is 0.51 eV from CCSD(T) for this value, so the main value is unsure. CCSD(T) is unsure, since its triples move it by 0.97 eV for this value. Its own record has more doubts.", "ωB97M-V": 8.22, "PBE0-D3(BJ)": 8.37, "r²SCAN-D4": 8.94, "B2GP-PLYP-D3(BJ)": 9.98, "CCSD(T)": 8.73}, {"member": "Pd(CO)3", "ωB97M-V": 9.05, "PBE0-D3(BJ)": 9.16, "r²SCAN-D4": 9.33, "B2GP-PLYP-D3(BJ)": 9.38, "CCSD(T)": 9.09}, {"member": "Pt(CO)3", "ωB97M-V": 9.28, "PBE0-D3(BJ)": 9.4, "r²SCAN-D4": 9.47, "B2GP-PLYP-D3(BJ)": 9.51, "CCSD(T)": 9.32}, {"member": "Cu(CO)3", "ωB97M-V": 6.04, "PBE0-D3(BJ)": 6.43, "r²SCAN-D4": 6.68, "B2GP-PLYP-D3(BJ)": 6.12, "CCSD(T)": 5.93}], "agreement": {"margin": 0.05, "all methods": {"on_each_member's_sign": {"agree": 13, "disagree": 0}, "on_each_pair's_order": {"agree": 65, "disagree": 8, "too_close_to_tell": 5}}, "PBE0-D3(BJ) against ωB97M-V": {"on_each_member's_sign": {"agree": 13, "disagree": 0}, "on_each_pair's_order": {"agree": 74, "disagree": 0, "too_close_to_tell": 4}, "mean_difference": 0.228, "mean_absolute_difference_as_percent_of_the_mean_size": 3.0, "mean_absolute_difference_in_changes_between_members_as_percent_of_their_mean_size": 8.9}, "r²SCAN-D4 against ωB97M-V": {"on_each_member's_sign": {"agree": 13, "disagree": 0}, "on_each_pair's_order": {"agree": 69, "disagree": 3, "too_close_to_tell": 6}, "mean_difference": 0.475, "mean_absolute_difference_as_percent_of_the_mean_size": 6.2, "mean_absolute_difference_in_changes_between_members_as_percent_of_their_mean_size": 23.7}, "B2GP-PLYP-D3(BJ) against ωB97M-V": {"on_each_member's_sign": {"agree": 13, "disagree": 0}, "on_each_pair's_order": {"agree": 70, "disagree": 3, "too_close_to_tell": 5}, "mean_difference": 0.347, "mean_absolute_difference_as_percent_of_the_mean_size": 4.7, "mean_absolute_difference_in_changes_between_members_as_percent_of_their_mean_size": 40.0}, "CCSD(T) against ωB97M-V": {"on_each_member's_sign": {"agree": 13, "disagree": 0}, "on_each_pair's_order": {"agree": 73, "disagree": 0, "too_close_to_tell": 5}, "mean_difference": 0.151, "mean_absolute_difference_as_percent_of_the_mean_size": 2.2, "mean_absolute_difference_in_changes_between_members_as_percent_of_their_mean_size": 17.2}}}, {"quantity": "the adiabatic ionisation energy, in eV", "methods_and_checks": ["Single points in PySCF, in a triple-zeta basis with diffuse functions (quadruple zeta for CCSD(T)), on ωB97X-D3(BJ) structures, with a shared spin–orbit shift and, unless the value is vertical, zero-point energy. A member may never have been made. Each ion has the lowest form that any start reached. Other isomers weren't searched for, and may lie lower. The check that follows covers only the members that are marked as within it. On 23 measured adiabatic ionisation energies of transition metals' compounds (small oxides, carbonyls, Cp compounds and three monofluorides), ωB97M-V is off by a mean of 0.22 eV (2.9%), which passes the limit of 5% that was set beforehand, as do its trends."], "members": [{"member": "Cr(CO)3", "note": "It's within the check. The methods disagree on the spin of Cr(CO)3: the singlet is lower in r²SCAN-D4 and B2GP-PLYP-D3(BJ), by up to 1.17 eV. The relaxed Cr(CO)3 is taken as the quintet in every method.", "ωB97M-V": 5.7, "PBE0-D3(BJ)": 6.19, "r²SCAN-D4": 6.64, "B2GP-PLYP-D3(BJ)": 5.77, "CCSD(T)": 5.91}, {"member": "Mo(CO)3", "note": "It's within the check. ωB97M-V is 0.37 eV from CCSD(T) for this value, so the main value is unsure.", "ωB97M-V": 7.71, "PBE0-D3(BJ)": 8.08, "r²SCAN-D4": 8.21, "B2GP-PLYP-D3(BJ)": 8.25, "CCSD(T)": 8.09}, {"member": "W(CO)3", "ωB97M-V": 7.76, "PBE0-D3(BJ)": 8.1, "r²SCAN-D4": 8.2, "B2GP-PLYP-D3(BJ)": 8.22, "CCSD(T)": 8.09}, {"member": "Mn(CO)3", "note": "It's within the check. CCSD(T) is unsure, since its triples move it by 0.72 eV for this value. In the reference determinant of CCSD(T), Mn(CO)3 is a mixture of spins (⟨S²⟩ is 4.18, against 3.75 for a pure quartet), which makes CCSD(T) and B2GP-PLYP-D3(BJ) less sure.", "ωB97M-V": 6.24, "PBE0-D3(BJ)": 6.68, "r²SCAN-D4": 7.3, "B2GP-PLYP-D3(BJ)": 6.46, "CCSD(T)": 6.55}, {"member": "Fe(CO)3", "note": "It's within the check. ωB97M-V is 0.54 eV from CCSD(T) for this value, so the main value is unsure. CCSD(T) is unsure, since its triples move it by 0.91 eV for this value. Its own record has more doubts.", "ωB97M-V": 6.62, "PBE0-D3(BJ)": 7.05, "r²SCAN-D4": 7.84, "B2GP-PLYP-D3(BJ)": 7.31, "CCSD(T)": 7.16}, {"member": "Ru(CO)3", "note": "ωB97M-V is 0.38 eV from CCSD(T) for this value, so the main value is unsure.", "ωB97M-V": 7.16, "PBE0-D3(BJ)": 7.47, "r²SCAN-D4": 7.69, "B2GP-PLYP-D3(BJ)": 7.8, "CCSD(T)": 7.53}, {"member": "Co(CO)3", "note": "It's within the check. ωB97M-V is 0.44 eV from CCSD(T) for this value, so the main value is unsure. CCSD(T) is unsure, since its triples move it by 0.74 eV for this value. Its own record has more doubts.", "ωB97M-V": 6.86, "PBE0-D3(BJ)": 7.21, "r²SCAN-D4": 7.81, "B2GP-PLYP-D3(BJ)": 6.99, "CCSD(T)": 7.3}, {"member": "Rh(CO)3", "ωB97M-V": 7.27, "PBE0-D3(BJ)": 7.52, "r²SCAN-D4": 7.72, "B2GP-PLYP-D3(BJ)": 7.62, "CCSD(T)": 7.4}, {"member": "Ir(CO)3", "ωB97M-V": 7.53, "PBE0-D3(BJ)": 7.77, "r²SCAN-D4": 7.95, "B2GP-PLYP-D3(BJ)": 7.75, "CCSD(T)": 7.6}, {"member": "Ni(CO)3", "note": "It's within the check. ωB97M-V is 0.62 eV from CCSD(T) for this value, so the main value is unsure. CCSD(T) is unsure, since its triples move it by 1.15 eV for this value. Its own record has more doubts.", "ωB97M-V": 7.57, "PBE0-D3(BJ)": 7.85, "r²SCAN-D4": 8.65, "B2GP-PLYP-D3(BJ)": 9.56, "CCSD(T)": 8.19}, {"member": "Pd(CO)3", "ωB97M-V": 8.14, "PBE0-D3(BJ)": 8.33, "r²SCAN-D4": 8.6, "B2GP-PLYP-D3(BJ)": 8.56, "CCSD(T)": 8.27}, {"member": "Pt(CO)3", "note": "It's within the check.", "ωB97M-V": 8.4, "PBE0-D3(BJ)": 8.57, "r²SCAN-D4": 8.72, "B2GP-PLYP-D3(BJ)": 8.66, "CCSD(T)": 8.45}, {"member": "Cu(CO)3", "ωB97M-V": 5.84, "PBE0-D3(BJ)": 6.31, "r²SCAN-D4": 6.74, "B2GP-PLYP-D3(BJ)": 6.11, "CCSD(T)": 5.91}], "agreement": {"margin": 0.05, "all methods": {"on_each_member's_sign": {"agree": 13, "disagree": 0}, "on_each_pair's_order": {"agree": 64, "disagree": 10, "too_close_to_tell": 4}}, "PBE0-D3(BJ) against ωB97M-V": {"on_each_member's_sign": {"agree": 13, "disagree": 0}, "on_each_pair's_order": {"agree": 75, "disagree": 0, "too_close_to_tell": 3}, "mean_difference": 0.333, "mean_absolute_difference_as_percent_of_the_mean_size": 4.7, "mean_absolute_difference_in_changes_between_members_as_percent_of_their_mean_size": 12.6}, "r²SCAN-D4 against ωB97M-V": {"on_each_member's_sign": {"agree": 13, "disagree": 0}, "on_each_pair's_order": {"agree": 67, "disagree": 6, "too_close_to_tell": 5}, "mean_difference": 0.713, "mean_absolute_difference_as_percent_of_the_mean_size": 10.0, "mean_absolute_difference_in_changes_between_members_as_percent_of_their_mean_size": 36.1}, "B2GP-PLYP-D3(BJ) against ωB97M-V": {"on_each_member's_sign": {"agree": 13, "disagree": 0}, "on_each_pair's_order": {"agree": 69, "disagree": 6, "too_close_to_tell": 3}, "mean_difference": 0.482, "mean_absolute_difference_as_percent_of_the_mean_size": 6.7, "mean_absolute_difference_in_changes_between_members_as_percent_of_their_mean_size": 45.1}, "CCSD(T) against ωB97M-V": {"on_each_member's_sign": {"agree": 13, "disagree": 0}, "on_each_pair's_order": {"agree": 72, "disagree": 3, "too_close_to_tell": 3}, "mean_difference": 0.281, "mean_absolute_difference_as_percent_of_the_mean_size": 3.9, "mean_absolute_difference_in_changes_between_members_as_percent_of_their_mean_size": 22.1}}}, {"quantity": "the adiabatic electron affinity, in eV", "methods_and_checks": ["Single points in PySCF, in a triple-zeta basis with diffuse functions (quadruple zeta for CCSD(T)), on ωB97X-D3(BJ) structures, with a shared spin–orbit shift and, unless the value is vertical, zero-point energy. A member may never have been made. Each ion has the lowest form that any start reached. Other isomers weren't searched for, and may lie lower. The check that follows covers only the members that are marked as within it. On 36 measured adiabatic electron affinities of transition metals' compounds (mostly oxides and carbonyls, with only two halides), ωB97M-V is off by a mean of 0.20 eV (9.8%), which passes the limit of 12% that was set beforehand, as do its trends."], "members": [{"member": "Cr(CO)3", "note": "It's within the check. The methods disagree on the spin of Cr(CO)3: the singlet is lower in r²SCAN-D4 and B2GP-PLYP-D3(BJ), by up to 1.17 eV. The relaxed Cr(CO)3 is taken as the quintet in every method. The quartet of Cr(CO)3⁻ lies too close to its sextet to be sure of its spin.", "ωB97M-V": 1.11, "PBE0-D3(BJ)": 1.39, "r²SCAN-D4": 1.62, "B2GP-PLYP-D3(BJ)": 1.26, "CCSD(T)": 1.33}, {"member": "Mo(CO)3", "note": "It's within the check.", "ωB97M-V": 1.08, "PBE0-D3(BJ)": 1.28, "r²SCAN-D4": 1.35, "B2GP-PLYP-D3(BJ)": 1.33, "CCSD(T)": 1.36}, {"member": "W(CO)3", "note": "It's within the check.", "ωB97M-V": 1.68, "PBE0-D3(BJ)": 1.84, "r²SCAN-D4": 1.9, "B2GP-PLYP-D3(BJ)": 1.85, "CCSD(T)": 1.88}, {"member": "Mn(CO)3", "note": "The methods disagree on the spin of Mn(CO)3⁻: the singlet is lower in B2GP-PLYP-D3(BJ), by up to 0.24 eV. The relaxed Mn(CO)3⁻ is taken as the triplet in every method. In B2GP-PLYP-D3(BJ) the vertical affinity is above the adiabatic one, by up to 0.44 eV in electronic energy, which a method's own lowest structures and states couldn't give. These are single points on ωB97X-D3(BJ)'s, so at least one of the two values is poor there. Its own record has more doubts.", "ωB97M-V": 1.1, "PBE0-D3(BJ)": 1.35, "r²SCAN-D4": 1.67, "B2GP-PLYP-D3(BJ)": 0.64, "CCSD(T)": 1.32}, {"member": "Fe(CO)3", "note": "The methods disagree on the spin of Fe(CO)3⁻: the quartet is lower in B2GP-PLYP-D3(BJ), by up to 0.21 eV. The relaxed Fe(CO)3⁻ is taken as the doublet in every method. ωB97M-V is 0.39 eV from CCSD(T) for this value, so the main value is unsure. Its own record has more doubts.", "ωB97M-V": 1.36, "PBE0-D3(BJ)": 1.58, "r²SCAN-D4": 1.91, "B2GP-PLYP-D3(BJ)": 1.48, "CCSD(T)": 1.75}, {"member": "Ru(CO)3", "ωB97M-V": 1.58, "PBE0-D3(BJ)": 1.81, "r²SCAN-D4": 2.0, "B2GP-PLYP-D3(BJ)": 1.99, "CCSD(T)": 1.79}, {"member": "Co(CO)3", "note": "ωB97M-V is 0.95 eV from CCSD(T) for this value, so the main value is unsure. CCSD(T) is unsure, since its triples move it by 1.12 eV for this value. Its own record has more doubts.", "ωB97M-V": 1.27, "PBE0-D3(BJ)": 1.53, "r²SCAN-D4": 2.11, "B2GP-PLYP-D3(BJ)": 4.98, "CCSD(T)": 2.22}, {"member": "Rh(CO)3", "ωB97M-V": 2.15, "PBE0-D3(BJ)": 2.31, "r²SCAN-D4": 2.52, "B2GP-PLYP-D3(BJ)": 2.7, "CCSD(T)": 2.39}, {"member": "Ir(CO)3", "ωB97M-V": 2.43, "PBE0-D3(BJ)": 2.59, "r²SCAN-D4": 2.71, "B2GP-PLYP-D3(BJ)": 2.78, "CCSD(T)": 2.61}, {"member": "Ni(CO)3", "note": "It's within the check. In the reference determinant of B2GP-PLYP-D3(BJ), Ni(CO)3⁻ is a mixture of spins (⟨S²⟩ is 0.99, against 0.75 for a pure doublet), which makes B2GP-PLYP-D3(BJ) less sure.", "ωB97M-V": 0.89, "PBE0-D3(BJ)": 1.21, "r²SCAN-D4": 1.48, "B2GP-PLYP-D3(BJ)": 0.88, "CCSD(T)": 1.07}, {"member": "Pd(CO)3", "ωB97M-V": 0.6, "PBE0-D3(BJ)": 0.97, "r²SCAN-D4": 1.22, "B2GP-PLYP-D3(BJ)": 0.87, "CCSD(T)": 0.76}, {"member": "Pt(CO)3", "ωB97M-V": 1.12, "PBE0-D3(BJ)": 1.43, "r²SCAN-D4": 1.62, "B2GP-PLYP-D3(BJ)": 1.33, "CCSD(T)": 1.24}, {"member": "Cu(CO)3", "ωB97M-V": 0.76, "PBE0-D3(BJ)": 0.98, "r²SCAN-D4": 1.23, "B2GP-PLYP-D3(BJ)": 1.08, "CCSD(T)": 1.0}], "agreement": {"margin": 0.05, "all methods": {"on_each_member's_sign": {"agree": 13, "disagree": 0}, "on_each_pair's_order": {"agree": 57, "disagree": 16, "too_close_to_tell": 5}}, "PBE0-D3(BJ) against ωB97M-V": {"on_each_member's_sign": {"agree": 13, "disagree": 0}, "on_each_pair's_order": {"agree": 69, "disagree": 0, "too_close_to_tell": 9}, "mean_difference": 0.242, "mean_absolute_difference_as_percent_of_the_mean_size": 18.3, "mean_absolute_difference_in_changes_between_members_as_percent_of_their_mean_size": 12.9}, "r²SCAN-D4 against ωB97M-V": {"on_each_member's_sign": {"agree": 13, "disagree": 0}, "on_each_pair's_order": {"agree": 65, "disagree": 5, "too_close_to_tell": 8}, "mean_difference": 0.478, "mean_absolute_difference_as_percent_of_the_mean_size": 36.3, "mean_absolute_difference_in_changes_between_members_as_percent_of_their_mean_size": 32.7}, "B2GP-PLYP-D3(BJ) against ωB97M-V": {"on_each_member's_sign": {"agree": 13, "disagree": 0}, "on_each_pair's_order": {"agree": 61, "disagree": 10, "too_close_to_tell": 7}, "mean_difference": 0.465, "mean_absolute_difference_as_percent_of_the_mean_size": 40.7, "mean_absolute_difference_in_changes_between_members_as_percent_of_their_mean_size": 128.7}, "CCSD(T) against ωB97M-V": {"on_each_member's_sign": {"agree": 13, "disagree": 0}, "on_each_pair's_order": {"agree": 68, "disagree": 3, "too_close_to_tell": 7}, "mean_difference": 0.276, "mean_absolute_difference_as_percent_of_the_mean_size": 21.0, "mean_absolute_difference_in_changes_between_members_as_percent_of_their_mean_size": 29.2}}}, {"quantity": "the peak of the total cross section for ionisation by electrons, in Å²", "methods_and_checks": ["The binary-encounter-Bethe (BEB) model, on PySCF's Hartree–Fock orbitals with its threshold moved to DFT's ionisation energy, or on G₀W₀'s levels from ωB97X-D3(BJ). Both have core potentials beyond Ne. On 1 measured peak cross section of a transition metal's compound, BEB on Hartree–Fock's levels is off by 0.30 Å² (2.0%), but that is too few to judge."], "members": [{"member": "Cr(CO)3", "note": "The methods disagree on the spin of Cr(CO)3: the singlet is lower in r²SCAN-D4 and B2GP-PLYP-D3(BJ), by up to 1.17 eV. The relaxed Cr(CO)3 is taken as the quintet in every method.", "BEB on Hartree–Fock's levels": 11.3, "BEB on G₀W₀'s levels": 14.0}, {"member": "Mo(CO)3", "BEB on Hartree–Fock's levels": 14.1, "BEB on G₀W₀'s levels": 16.1}, {"member": "W(CO)3", "BEB on Hartree–Fock's levels": 14.4, "BEB on G₀W₀'s levels": 16.4}, {"member": "Mn(CO)3", "note": "In the reference determinant of CCSD(T), Mn(CO)3 is a mixture of spins (⟨S²⟩ is 4.18, against 3.75 for a pure quartet), which makes CCSD(T) and B2GP-PLYP-D3(BJ) less sure.", "BEB on Hartree–Fock's levels": 11.1, "BEB on G₀W₀'s levels": 13.9}, {"member": "Fe(CO)3", "note": "In the reference determinant of CCSD(T), Fe(CO)3 is a mixture of spins (⟨S²⟩ is 2.20, against 2.00 for a pure triplet), which makes CCSD(T) and B2GP-PLYP-D3(BJ) less sure.", "BEB on Hartree–Fock's levels": 11.1, "BEB on G₀W₀'s levels": 13.7}, {"member": "Ru(CO)3", "BEB on Hartree–Fock's levels": 13.4, "BEB on G₀W₀'s levels": 15.7}, {"member": "Co(CO)3", "note": "In the reference determinant of CCSD(T), Co(CO)3 is a mixture of spins (⟨S²⟩ is 1.08, against 0.75 for a pure doublet), which makes CCSD(T) and B2GP-PLYP-D3(BJ) less sure.", "BEB on Hartree–Fock's levels": 10.3, "BEB on G₀W₀'s levels": 13.2}, {"member": "Rh(CO)3", "BEB on Hartree–Fock's levels": 12.8, "BEB on G₀W₀'s levels": 15.5}, {"member": "Ir(CO)3", "BEB on Hartree–Fock's levels": 13.1, "BEB on G₀W₀'s levels": 15.7}, {"member": "Ni(CO)3", "BEB on Hartree–Fock's levels": 10.8, "BEB on G₀W₀'s levels": 13.1}, {"member": "Pd(CO)3", "BEB on Hartree–Fock's levels": 13.1, "BEB on G₀W₀'s levels": 15.3}, {"member": "Pt(CO)3", "BEB on Hartree–Fock's levels": 13.4, "BEB on G₀W₀'s levels": 15.5}, {"member": "Cu(CO)3", "BEB on Hartree–Fock's levels": 10.4, "BEB on G₀W₀'s levels": 12.8}], "agreement": {"BEB on G₀W₀'s levels against BEB on Hartree–Fock's levels": {"on_each_member's_sign": {"agree": 13, "disagree": 0}, "on_each_pair's_order": {"agree": 69, "disagree": 4, "too_close_to_tell": 5}, "mean_difference": 2.43, "mean_absolute_difference_as_percent_of_the_mean_size": 19.8, "mean_absolute_difference_in_changes_between_members_as_percent_of_their_mean_size": 21.5}}}, {"quantity": "the mean static electronic polarisability, in Å³", "methods_and_checks": ["ωB97M-V without its VV10 term, in PySCF, with all electrons in x2c-TZVPPall and diffuse functions. The polarisability is the electronic part alone, from the dipole in small static fields. The check that follows covers only the members that are marked as within it. On 16 measured polarisabilities (of hydrides, halides, three metallocenes and OsO4), ωB97M-V is off by a mean of 0.31 Å³ (3.6%), which passes the limit of 6% that was set beforehand, as do its trends."], "members": [{"member": "Cr(CO)3", "note": "The methods disagree on the spin of Cr(CO)3: the singlet is lower in r²SCAN-D4 and B2GP-PLYP-D3(BJ), by up to 1.17 eV. The relaxed Cr(CO)3 is taken as the quintet in every method.", "ωB97M-V": 15.1}, {"member": "Mo(CO)3", "ωB97M-V": 12.7}, {"member": "W(CO)3", "ωB97M-V": 13.5}, {"member": "Mn(CO)3", "note": "In the reference determinant of CCSD(T), Mn(CO)3 is a mixture of spins (⟨S²⟩ is 4.18, against 3.75 for a pure quartet), which makes CCSD(T) and B2GP-PLYP-D3(BJ) less sure.", "ωB97M-V": 13.9}, {"member": "Fe(CO)3", "note": "In the reference determinant of CCSD(T), Fe(CO)3 is a mixture of spins (⟨S²⟩ is 2.20, against 2.00 for a pure triplet), which makes CCSD(T) and B2GP-PLYP-D3(BJ) less sure.", "ωB97M-V": 12.6}, {"member": "Ru(CO)3", "ωB97M-V": 12.8}, {"member": "Co(CO)3", "note": "In the reference determinant of CCSD(T), Co(CO)3 is a mixture of spins (⟨S²⟩ is 1.08, against 0.75 for a pure doublet), which makes CCSD(T) and B2GP-PLYP-D3(BJ) less sure.", "ωB97M-V": 11.6}, {"member": "Rh(CO)3", "ωB97M-V": 12.6}, {"member": "Ir(CO)3", "ωB97M-V": 13.1}, {"member": "Ni(CO)3", "ωB97M-V": 11.0}, {"member": "Pd(CO)3", "ωB97M-V": 11.5}, {"member": "Pt(CO)3", "ωB97M-V": 12.1}, {"member": "Cu(CO)3", "ωB97M-V": 15.9}]}]}